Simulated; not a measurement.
{"formula": "Y2BiPuO8", "space_group": "Cmmm", "property": "relaxed structure and formation energy", "method": {"name": "r²SCAN+U (U = 1 eV on Pu)", "program": "dft", "known_error": "On 18 oxides and halides of Np and Pu in our tests, each left out of the fit of its elements' energies, it missed measured formation enthalpies by 0.04 eV per atom on average, but, partly against estimated enthalpies, it put some halides 0.05 to 0.27 too low."}, "notes": ["A learned potential took the relaxation's first steps, and DFT finished it. No distortion of lower symmetry was looked for, except any that an order of spins or orbitals brings, so the crystal may be unstable against one.", "The values with spin–orbit coupling rest on a further run, with no atom moved and the spins started along c. All the others leave it out. Without spin–orbit coupling, the formation energy of a compound of Pb or Bi is probably too low.", "The hull is built from a list of measured and predicted phases of these elements, in the same method. Most of those were relaxed by a learned potential and then loosely by DFT, which in a few left the potential's cell as it was.", "The energies of the metals with a U, and of O₂, F₂ and Cl₂, each have a shift that is fitted to measured formation enthalpies.", "The density takes Pu's mass number as 244.", "A label such as O1 counts that element's sites, in the structure's order.", "Our list of phases has no other structure of this formula, so none was compared.", "The moments on plutonium are the spins alone, without the orbital moment, which opposes the spin and is usually as large or larger. The real moments on plutonium, and their order, may be quite different, or they may vanish.", "Plutonium has no stable isotope, so this crystal is radioactive.", "Its gap is called direct or indirect in the zone of the magnetic cell, which is twice as large as the crystal's primitive cell and folds its bands.", "The formation energy isn't corrected for spin–orbit coupling.", "In our tests on NpO₂ and PuO₂, the gap in r²SCAN+U was 0.9 to 1.4 eV too narrow (against the measured gaps in McCleskey et al., J. Appl. Phys. 113, 013515, 2013).", "r²SCAN+U can choose the wrong magnetic order, or give one to a crystal that really has none."], "caution": "Some of these results are doubtful; see the notes after them.", "values": {"formation_energy_eV_per_atom": -2.819, "energy_above_hull_meV_per_atom": 100, "band_gap_eV": 1.63, "gap_is_direct": false, "least_direct_gap_eV": 1.66, "density_g_per_cm3": 7.23, "volume_Å3_per_atom": 14.53, "magnetic_order": "antiferromagnetic", "kind_of_order_is_decided_in_this_method": true, "net_moment_μB_per_formula_unit": 0.0, "band_gap_with_spin_orbit_eV": 1.63, "dimensions_of_bonding": 3, "is_polar": false, "nearest_neighbours_Å": {"Pu–O": 2.02, "Bi–O": 2.06, "Y–O": 2.21}, "neighbours": {"Y": "6 O (2 at 2.21, 2 at 2.27 and 2 at 2.30 Å) [YO₆ octahedron, angles 78 to 102°]", "Bi": "6 O (2 at 2.06 and 4 at 2.16 Å) [BiO₆ octahedron, angles 76 to 104°]", "Pu": "6 O (2 at 2.02 and 4 at 2.24 Å) [PuO₆ octahedron, uneven bonds, angles 73 to 107°]", "O1": "1 Bi at 2.06 Å and 2 Y at 2.21 Å", "O2": "1 Pu at 2.02 Å and 2 Y at 2.30 Å", "O3": "1 Bi at 2.16 Å, 1 Pu at 2.24 Å and 1 Y at 2.27 Å"}, "shortest_distances_of_other_pairs_Å": {"Y–Y": 3.41, "Bi–Pu": 3.49, "Y–Bi": 3.86, "Y–Pu": 3.9}, "lowest_mixture_of_other_formulas": [{"formula": "YBiO4", "space_group": "P2/c", "share_of_atoms": 0.5, "formation_energy_eV_per_atom": -2.306, "structure_is_by_analogy": true}, {"formula": "YPuO4", "space_group": "R-3m", "share_of_atoms": 0.5, "formation_energy_eV_per_atom": -3.532, "structure_is_from": "OQMD"}], "energy_above_that_mixture_meV_per_atom": 100}, "structure": {"cell": {"a": 6.928, "b": 7.202, "c": 6.99}, "sites": [["Y", "4k", 0, 0, 0.2437], ["Bi", "2b", 0.5, 0, 0], ["Pu", "2c", 0.5, 0, 0.5], ["O", "4g", 0.2032, 0, 0], ["O", "4h", 0.2081, 0, 0.5], ["O", "8n", 0, 0.3147, 0.2424]], "relaxed_in": "r²SCAN+U (U = 1 eV on Pu)", "before_relaxation": {"source": "a calculated one from the Alexandria database", "space_group": "Cmmm", "cell": {"a": 7.203, "b": 7.331, "c": 7.048}, "sites": [["Y", "4k", 0, 0, 0.244], ["Bi", "2b", 0.5, 0, 0], ["Pu", "2c", 0.5, 0, 0.5], ["O", "4g", 0.1869, 0, 0], ["O", "4h", 0.2199, 0, 0.5], ["O", "8n", 0, 0.314, 0.2839]]}}, "notes_on_the_results": {"notes": ["Through its 6 O, Y shares edges with 2 Y, and corners with 4 Bi and 4 Pu. Through its 6 O, Bi shares edges with 2 Pu, and corners with 8 Y. Through its 6 O, Pu shares edges with 2 Bi, and corners with 8 Y.", "The formation energy is relative to hcp Y (ferromagnetic in r²SCAN, unlike the real metal; the moments lower that metal by about 40 meV per Y atom), rhombohedral Bi, Pu's fitted energy and O₂'s fitted energy.", "An order of the f orbitals strains the crystal by up to 0.5% and shifts atoms by up to 0.03 Å, which is averaged out in the structure that is given.", "Occupations of the f shells' natural orbitals, out of 1 for each spin, with U = 1 eV on Pu: Pu, majority 0.99 × 2, 0.97, 0.48, 0.24, 0.23, 0.09 and minority 0.25, 0.19, 0.15, 0.09, 0.06, 0.04, 0.01. These 5f orbitals are found without spin–orbit coupling, which would mix them, so the real states are combinations of them.", "The electrons with a U may settle in several states, and this is the lowest that a search found in this cell. The orbitals with a U have less symmetry than the starting structure, and the atoms were free to follow."]}, "run_times": {"relaxation_and_ground_state": ["The learned potential PET-OMat, first guess at the structure, which DFT may not use (12 atoms): 11 s on 4 vCPUs (AMD EPYC).", "r²SCAN+U single point, 15 runs: from 15 s (12 atoms, 72 k-points, light settings) to 1.9 min (12 atoms, 216 k-points, spin-polarised) on 4 vCPUs (Intel Xeon), summing to 13 min.", "r²SCAN+U single point, 19 runs (spin-polarised): from 8 s (24 atoms, 32 k-points, light settings) to 97 s (24 atoms, 120 k-points) on 16 vCPUs, summing to 9.9 min.", "r²SCAN+U search for the lowest filling of the orbitals, 2 runs (spin-polarised, light settings): 2.2 min (24 atoms, 12 k-points) and 2.2 min (12 atoms, 3×3×3 k-mesh) on 4 vCPUs (Intel Xeon).", "r²SCAN+U relaxation, 3 runs (spin-polarised): from 39 s (12 atoms, 72 k-points, 7 steps) to 6.2 min (24 atoms, 54 k-points, 13 steps) on 16 vCPUs (Intel Xeon), summing to 8.1 min.", "r²SCAN+U single point with band energies, 4 runs (24 atoms, spin-polarised): from 25 s (120 k-points, bands at 66 k-points) to 40 s (120 k-points, bands at 20 k-points) on 16 vCPUs, summing to 2.2 min.", "r²SCAN+U+SOC single point with band energies (24 atoms, 16 k-points, bands at 13 k-points): 6.3 min on 16 vCPUs (Intel Xeon).", "Together these used 8.2 vCPU-hours."]}}